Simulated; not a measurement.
{"title": "F₂ breaking its F–F bond, on a free monolayer of h-BN", "sort": "an etchant's dissociation", "process": "chemical etching, by neutral molecules or atoms in a vacuum, with no ions, light or solvent", "equation": "the surface + F₂(g) → F (near the surface, with no covalent bond to it) + F (on 1 B)", "notation": "A star marks an atom that is bound to the rest of the solid, a dot a dangling bond, and (g) one molecule or atom in the gas.", "surface": "a free monolayer of h-BN.", "molecules": ["F₂, fluorine"], "series": [{"series": "A molecule breaks one of its bonds on a bare surface (the surface: a free monolayer of h-BN)", "what_changes": "the etchant", "here": "F₂"}, {"series": "A molecule breaks one of its bonds on a bare surface (the etchant: F₂)", "what_changes": "the surface and its site", "here": "a free monolayer of h-BN"}], "method": {"slab": "The sheet has the bulk crystal's lattice, and one atom is held so that it can't drift. For this record DFT relaxed all but the 1 held atoms of the slab's 50 (B₂₅N₂₅), in a periodic cell of 12.50 by 12.50 Å at 120° (1.35 nm²) that is 17.5 Å high. The cell's sides and the held atoms' places were set beforehand, with our DFT code, another plane-wave PAW code.", "dft": "Plane-wave PAW DFT in VASP 6.6.1, with a cutoff of 500 eV, the Γ point alone, Gaussian smearing of 0.01 eV and a dipole correction. Each gas is one molecule in a box, at the same cutoff. The PAW datasets are VASP's B_GW, F_GW_new and N_GW_new, whose projectors are applied in real space on slabs. Structures were converged on r²SCAN+rVV10's own forces, to 0.03 eV/Å unless a doubt says otherwise, by our optimiser, in which a learned potential only chooses the next point. Each energy is then a single point from a fresh start, with its total moment held at a whole number. Where a closed shell on a slab had orbitals that polarise easily, or a narrow gap, a start with opposed moments was tried too, and a triplet if that won, if the gap was narrow or, in r²SCAN+rVV10, if one atom had filled and empty levels close together. A molecule with a small gap was tried at other total moments. Other methods began from r²SCAN+rVV10's moments, and on a slab kept an open shell's total. The lowest state is given, and that search can miss a lower one. The values in HSE06-D3(BJ), rev-vdW-DF2 and RPBE are such single points on r²SCAN+rVV10's structures, and not those methods' own minima or saddles. RPBE has no dispersion term, so can put a state that dispersion binds, as it does a large adsorbed molecule, far too high. Short launches in RPBE start each run, seed its spins, and print the charges of r²SCAN+rVV10's orbitals, which they then hold still. Their energies and forces, of which VASP can warn, aren't used. HSE06's exact exchange is on VASP's coarser grid (PRECFOCK = Fast), which by an estimate puts about 1% of such cases off by 0.02 to 0.05 eV, or over 10% of a small value.", "search": "Paths were searched with the potential PET-MAD (PET-MAD-S 1.6, learned from r²SCAN without spin), with D3(BJ) added. From 4 choices of reacting atoms it relaxed 120 poses with the bonds half made, tried to climb from 17 of them to saddles, and drove the bonds from 10 other starts, and found 12 paths, repeats included. 6 of the lowest paths were then tried in DFT. The record gives one that runs downhill from the gas if there is one, and otherwise the lowest, preferring those without side reactions. Each saddle has a negative curvature in DFT, and was followed down on both sides. A lower path, or another reaction altogether, may exist. Any barrier between the gas and the path's start wasn't searched for in DFT. Beside those counts, a second search from 30 new starts, with another learned potential, offered DFT two further paths. The lowest product was sought from poses of the whole gas, and then by 169 relaxations in another learned potential, with the fragments set down at random sites or as in like cases' products. DFT relaxed 3 of the forms that those searches gave. The times that are listed leave out those searches' runs on the potentials.", "zero_point_terms": "They are harmonic, from the vibrations of 8 atoms at and around the reacting bonds, with all the others held. DFT's are from central differences of 0.03 Å, which soften the turning of an X–H, so that a free H₂'s or HF's reads up to about 200i cm⁻¹. "}, "known_errors": ["This sort of step hasn't been checked against measurements. Where 17 saddles from the same search were set against experiments, mostly for small molecules on silicon and metals, r²SCAN+rVV10's energy from the gas was off by 0.38 eV on average (70% of their mean size), and too low in 16. These checks, and any counts of repeated searches, are from calculations in our DFT code, another code. The quickest 26 of 28 steps that were searched afresh in both codes had the same sort of outcome, though in one a search found only a part of the path. Their r²SCAN+rVV10 barriers and other energies differed by a mean 0.018 eV (under 2%), and by at most 0.05 eV but for two reaction energies (0.13 and 0.28 eV), whose searches probably found different products. The other 2 weren't compared.", "In a random 44 steps with a whole barrier, a harder search from another seed moved that by a mean 0.04 eV (3%), and lowered no highest saddle by over 0.05 eV, but in two it found only a barrier 0.3 or 0.5 eV (5 or 48%) higher. Of eight with a partial or stray path, it lowered one by 1.05 eV (75% of those barriers' mean). Of 11 with no barrier, it gave a saddle in one. ", "Energies are electronic ones, extrapolated to no smearing, with no zero-point, thermal or entropy terms and no spin–orbit coupling. They hold for this slab and coverage, and the slab's size wasn't varied for this case.", "The usual search tries only some starts, at nearby pairs of sites, so for a dissociation it can miss a much easier route, such as an attack from another side or by a farther atom."], "doubts": ["Some of these results are doubtful; see the notes after them."], "reacting_bonds": {"mechanism_searched": "One F–F bond parts. The halves were drawn towards open atoms of the surface, but are free to end anywhere, or to part further.", "site_and_mechanism": "with F drawn to B and F to N", "bonds_to_break": ["F51–F52"], "pairs_that_the_search_drew_together": ["B2–F51", "N28–F52"]}, "outcome": "One saddle was found on the path. The lowest product found is 2 F (each on 1 B), which leaves two unpaired electrons on the surface's anions.", "values": [{"quantity": "barrier", "definition": "The energy of the saddle less that of intermediate 1. That minimum lies above the reactants apart in HSE06-D3(BJ), so there the rise from the gas is larger.", "eV": {"r²SCAN+rVV10": 0.21, "HSE06-D3(BJ)": 0.35, "rev-vdW-DF2": 0.18, "RPBE": 0.26}, "agreement": "The slab's 3 methods with dispersion span 0.17 eV, or 81% of r²SCAN+rVV10's value.", "zero_point_term_to_add_eV": {"r²SCAN+rVV10": -0.04}}, {"quantity": "saddle's energy from the gas", "definition": "The energy of the saddle less that of the reactants apart. It's negative where the saddle lies below the gas's level.", "eV": {"r²SCAN+rVV10": -0.07, "HSE06-D3(BJ)": 0.45, "rev-vdW-DF2": -0.2, "RPBE": 0.14}, "agreement": "The slab's 3 methods with dispersion disagree on the sign, and span 0.65 eV. RPBE, without dispersion, has the opposite sign to r²SCAN+rVV10.", "zero_point_term_to_add_eV": {"r²SCAN+rVV10": -0.03}}, {"quantity": "reverse barrier", "definition": "The energy of the saddle less that of the path's end.", "eV": {"r²SCAN+rVV10": 0.32, "HSE06-D3(BJ)": 0.23, "rev-vdW-DF2": 0.2, "RPBE": 0.2}, "agreement": "The slab's 3 methods with dispersion span 0.12 eV, or 38% of r²SCAN+rVV10's value.", "zero_point_term_to_add_eV": {"r²SCAN+rVV10": 0.01}}, {"quantity": "largest rise", "definition": "Each method's own largest rise from one state to a later one, between the reactants and the products, among the states that it calculated. In r²SCAN+rVV10 it's from intermediate 1 to the saddle.", "eV": {"r²SCAN+rVV10": 0.21, "HSE06-D3(BJ)": 0.45, "rev-vdW-DF2": 0.18, "RPBE": 0.26}, "agreement": "The slab's 3 methods with dispersion span 0.27 eV, or 129% of r²SCAN+rVV10's value.", "zero_point_term_to_add_eV": {"r²SCAN+rVV10": -0.04}}, {"quantity": "adsorption energy", "definition": "The energy of intermediate 1 less that of the reactants apart. It's negative where the gas binds, before it reacts. Only places near the reacting sites were searched.", "eV": {"r²SCAN+rVV10": -0.29, "HSE06-D3(BJ)": 0.09, "rev-vdW-DF2": -0.38, "RPBE": -0.12}, "agreement": "The slab's 3 methods with dispersion disagree on the sign, and span 0.47 eV, or 162% of r²SCAN+rVV10's value. RPBE, without dispersion, has the same sign as r²SCAN+rVV10.", "zero_point_term_to_add_eV": {"r²SCAN+rVV10": 0.01}}, {"quantity": "reaction energy", "definition": "The energy of the path's end less that of the reactants apart. It's negative where the step releases energy. The product is the minimum in which this path ends, and may not be the lowest.", "eV": {"r²SCAN+rVV10": -0.39, "HSE06-D3(BJ)": 0.22, "rev-vdW-DF2": -0.39, "RPBE": -0.06}, "agreement": "The slab's 3 methods with dispersion disagree on the sign, and span 0.61 eV, or 156% of r²SCAN+rVV10's value. RPBE, without dispersion, has the same sign as r²SCAN+rVV10.", "zero_point_term_to_add_eV": {"r²SCAN+rVV10": -0.05}}, {"quantity": "reaction energy to the lowest product found", "definition": "The energy of the same bond's splitting, to the lowest product of a separate search over sites and conformers, which a learned potential proposed and DFT relaxed. No path to that product was calculated. This case's series take this value. In it F51 is bonded to B24; F52 is bonded to B4.", "eV": {"r²SCAN+rVV10": -1.98, "HSE06-D3(BJ)": -1.43, "rev-vdW-DF2": -1.91, "RPBE": -1.49}, "agreement": "The slab's 3 methods with dispersion agree on the sign, and span 0.55 eV, or 28% of r²SCAN+rVV10's value. RPBE, without dispersion, has the same sign as r²SCAN+rVV10."}], "rate_constants": {"about": "log₁₀ of rates in s⁻¹ over one saddle at one site, by harmonic transition-state theory. Each takes its method's energies, and r²SCAN+rVV10's quantum vibrations of the atoms that the zero-point terms cover, with those under 50 cm⁻¹ raised to that. The spread is that of the methods with dispersion. It isn't the whole error, since tunnelling, other paths, anharmonic motion and the other atoms' entropy are left out. None is given where a barrier is too low for the theory, or from a molecule that the method binds by under 3kT. They haven't been checked against measurements, and aren't rates of growth or etching.", "tables": [{"of": "From the gas over the saddle. It's for a free site and an ideal gas at 1 Torr, and holds while adsorbed molecules mostly desorb again. None is given where they would mostly fill the site.", "rates": [{"celsius": 25, "log10_per_second": {"r²SCAN+rVV10": 4.5, "HSE06-D3(BJ)": -4.3, "rev-vdW-DF2": null, "RPBE": 1.0}}, {"celsius": 250, "log10_per_second": {"r²SCAN+rVV10": 4.0, "HSE06-D3(BJ)": -1.0, "rev-vdW-DF2": null, "RPBE": 2.0}}, {"celsius": 600, "log10_per_second": {"r²SCAN+rVV10": 3.9, "HSE06-D3(BJ)": 0.9, "rev-vdW-DF2": 4.7, "RPBE": 2.7}, "spread_in_decades": 3.8}]}, {"of": "From intermediate 1 over the saddle. The molecule can desorb instead, so this doesn't rank gases by how readily they react.", "rates": [{"celsius": 25, "log10_per_second": {"r²SCAN+rVV10": 9.6, "HSE06-D3(BJ)": null, "rev-vdW-DF2": 10.1, "RPBE": 8.8}}, {"celsius": 250, "log10_per_second": {"r²SCAN+rVV10": 10.9, "HSE06-D3(BJ)": null, "rev-vdW-DF2": 11.2, "RPBE": null}}, {"celsius": 600, "log10_per_second": {"r²SCAN+rVV10": 11.7, "HSE06-D3(BJ)": null, "rev-vdW-DF2": 11.9, "RPBE": null}}]}, {"of": "Backwards from the path's end over the saddle.", "rates": [{"celsius": 25, "log10_per_second": {"r²SCAN+rVV10": 7.3, "HSE06-D3(BJ)": 8.8, "rev-vdW-DF2": 9.3, "RPBE": 9.3}, "spread_in_decades": 2.0}, {"celsius": 250, "log10_per_second": {"r²SCAN+rVV10": 9.8, "HSE06-D3(BJ)": 10.7, "rev-vdW-DF2": 11.0, "RPBE": 11.0}, "spread_in_decades": 1.2}, {"celsius": 600, "log10_per_second": {"r²SCAN+rVV10": 11.1, "HSE06-D3(BJ)": 11.6, "rev-vdW-DF2": 11.8, "RPBE": 11.8}, "spread_in_decades": 0.7}]}]}, "notes": ["Where two minima follow each other on the path, the saddle between them wasn't located. They can differ in conformation or in bonding.", "In the potential, 5 of the 12 paths that were found reached the product with no saddle.", "HSE06-D3(BJ)'s values, and any that build on them, are less sure for the path's end, where r²SCAN+rVV10's gap is under 0.3 eV, since exact exchange on so few k-points can open a false gap."], "states": {"about": "All of these are r²SCAN+rVV10's, unless a key names another method. An atom's number is its place in the cell, and a bonded neighbour is any atom within about 1.3 times the sum of the covalent radii, which at a saddle can be a mere contact. Energies count from the surface before the step, with any arriving gas far away. An imaginary wavenumber is from DFT's curvature along a direction that the optimiser's model gave, so its size is roughly a lower limit. Stiff vibrations are the harmonic ones above 1300 cm⁻¹, of the atoms around the reacting bonds alone. An atom's moment is that within its Voronoi cell. A slab's gap and edges are those of the whole thin slab at its k-points, surface states and underside included, so they aren't the material's own. Where a molecule has no bound empty level, its LUMO is a state of its box. The dipole is the whole cell's, and is positive where its positive end is on top. Bader's charges are from VASP's smooth valence density, in basins that critic2 found, and in tests lay up to 0.23 e from those of our DFT code (about 6% of Si's, and 10% of H's). ", "in_order": [{"state": "the surface before the step", "is": "a minimum", "stiff_vibrations_per_cm": [1305, 1354, 1375], "bonded_neighbours_Å": {"B2": "N28 1.44, N47 1.44, N27 1.44", "N28": "B2 1.44, B8 1.44, B3 1.44"}, "bader_charges_e": {"B2": 2.26, "N28": -2.26}, "gap_eV": {"r²SCAN+rVV10": 5.59, "HSE06-D3(BJ)": 6.08}, "band_edges_from_the_vacuum_eV": {"r²SCAN+rVV10": {"highest_filled": -6.42, "lowest_empty": -0.83}, "HSE06-D3(BJ)": {"highest_filled": -7.01, "lowest_empty": -0.93}}, "dipole_e_Å": 0.0}, {"state": "the arriving gas", "is": "a molecule of F₂", "lengths_Å": {"F51–F52": 1.4}, "bonded_neighbours_Å": {"F51": "F52 1.40", "F52": "F51 1.40"}, "bader_charges_e": {"F51": 0.0, "F52": 0.0}, "homo_lumo_gap_eV": {"r²SCAN+rVV10": 4.66, "HSE06-D3(BJ)": 7.13}}, {"state": "the path's start", "is": "a minimum", "energy_eV": -0.12, "lengths_Å": {"F51–F52": 1.4, "B2–F51": 3.3, "N28–F52": 3.32}}, {"state": "intermediate 1", "is": "a minimum", "energy_eV": -0.29, "lengths_Å": {"F51–F52": 1.52, "B2–F51": 3.98, "N28–F52": 2.2}, "stiff_vibrations_per_cm": [1335, 1380], "bonded_neighbours_Å": {"B2": "N27 1.44, N47 1.44, N28 1.46", "N28": "B2 1.46, B3 1.46, B8 1.46", "F51": "F52 1.52", "F52": "F51 1.52"}, "bader_charges_e": {"B2": 2.27, "N28": -2.1, "F51": -0.13, "F52": -0.12, "sum over the atoms from the gas": -0.25}, "gap_eV": {"r²SCAN+rVV10": 1.61, "HSE06-D3(BJ)": 2.65}, "dipole_e_Å": -0.43}, {"state": "the saddle", "is": "a saddle", "energy_eV": -0.07, "lengths_Å": {"F51–F52": 1.76, "B2–F51": 3.17, "N28–F52": 2.07}, "stiff_vibrations_per_cm": [1358], "bonded_neighbours_Å": {"B2": "N27 1.45, N47 1.45, N28 1.49, F52 1.89", "N28": "B3 1.47, B8 1.47, B2 1.49", "F51": "none", "F52": "B2 1.89"}, "bader_charges_e": {"B2": 2.3, "N28": -1.91, "F51": -0.22, "F52": -0.35, "sum over the atoms from the gas": -0.57}, "moments_muB": {"cell": 0.0, "F51": -0.53, "N28": 0.36}, "gap_eV": {"r²SCAN+rVV10": 0.83, "HSE06-D3(BJ)": 1.78}, "dipole_e_Å": -0.65}, {"state": "the path's end", "is": "a minimum", "energy_eV": -0.39, "lengths_Å": {"F51–F52": 2.05, "B2–F51": 2.82, "N28–F52": 2.34}, "bonded_neighbours_Å": {"B2": "F52 1.47, N47 1.51, N27 1.52, N28 1.53", "N28": "B8 1.45, B3 1.45, B2 1.53", "F51": "none", "F52": "B2 1.47"}, "bader_charges_e": {"B2": 2.34, "N28": -2.05, "F51": -0.24, "F52": -0.68, "sum over the atoms from the gas": -0.93}, "moments_muB": {"cell": 2.0, "F51": 0.74, "N28": 0.27, "F52": 0.22, "N46": 0.18}, "gap_eV": {"r²SCAN+rVV10": 0.05, "HSE06-D3(BJ)": 0.5}, "dipole_e_Å": -0.6, "other_bonds_since_the_reactants": "B2–F52 formed"}]}, "structures": {"about": "Positions in Å of the reacting groups and the atoms that hold them, with the vacuum along +z. The minima and saddles are r²SCAN+rVV10's. The slab is periodic in its plane, so two bonded atoms may be printed a cell apart.", "the path's start": "B2 -1.25 3.61 6.02; B3 -2.50 5.78 6.02; B8 0.00 5.77 6.03; N27 0.00 2.89 6.02; N28 -1.25 5.05 6.03; N47 -2.50 2.89 6.02; F51 -1.23 2.15 8.98; F52 -1.20 3.55 8.99", "the saddle": "B2 -1.25 3.59 6.16; B3 -2.53 5.79 6.04; B8 0.03 5.79 6.04; N27 0.00 2.88 6.02; N28 -1.25 5.07 6.02; N47 -2.50 2.88 6.03; F51 -1.23 3.15 9.29; F52 -1.24 4.25 7.93", "the path's end": "B2 -1.26 3.60 6.54; B3 -2.52 5.76 6.00; B8 0.00 5.76 6.00; N27 0.01 2.87 6.14; N28 -1.26 5.05 6.07; N47 -2.53 2.87 6.14; F51 -1.23 1.82 8.73; F52 -1.25 3.74 8.00"}, "notes_on_the_results": {"doubts": ["The total spin changes between the saddle and the path's end. The crossing between the spin states wasn't calculated, and may lie higher or slow the step.", "The single point of the path's end has a force of 0.14 eV/Å, where the run that made its structure had 0.03."]}, "run_times": ["search for the step's paths with the learned potential PET-MAD and D3(BJ) (52 atoms): 922 s on 16 vCPUs (AMD EPYC).", "starts for a second search with the learned potential PET-MAD and D3(BJ) (52 atoms): 114 s on 8 vCPUs (AMD EPYC).", "searches for saddles and their ends with a learned potential, and not DFT (52 atoms): 76 s on one shared H100.", "single points on a second search's paths with the learned potential PET-MAD and D3(BJ) (52 atoms): 22 s on 4 vCPUs (AMD EPYC).", "r²SCAN+rVV10 relaxation in VASP, with the learned potential PET-MAD choosing the steps, 8 runs (50 to 52 atoms): 193 to 999 s each on 32 vCPUs (AMD EPYC, Intel Xeon).", "r²SCAN+rVV10 single point in VASP, after a rough start in RPBE, 16 runs (50 to 52 atoms): 139 to 2,699 s each on 32 vCPUs (AMD EPYC, Intel Xeon).", "r²SCAN+rVV10 relaxation of a molecule in VASP, with the learned potential PET-MAD choosing the steps (2 atoms): 123 s on 8 vCPUs (AMD EPYC).", "r²SCAN+rVV10 single point of a molecule in VASP, after a rough start in RPBE (2 atoms): 95 s on 8 vCPUs (AMD EPYC).", "r²SCAN+rVV10 search for saddles and their ends in VASP, with the learned potential PET-MAD choosing the steps, 2 runs (52 atoms): 11,841 to 13,384 s each on 32 vCPUs (AMD EPYC).", "rev-vdW-DF2 single point in VASP, after a rough start in RPBE, 5 runs (50 to 52 atoms): 74 to 519 s each on 16 vCPUs (AMD EPYC, Intel Xeon).", "RPBE single point in VASP, after a rough start in RPBE, 5 runs (50 to 52 atoms): 53 to 465 s each on 16 vCPUs (AMD EPYC, Intel Xeon).", "HSE06-D3(BJ) single point in VASP, after a rough start in RPBE, 5 runs (50 to 52 atoms): 101 to 899 s each on 32 vCPUs (AMD EPYC, Intel Xeon).", "rev-vdW-DF2 single point of a molecule in VASP, after a rough start in RPBE (2 atoms): 82 s on 8 vCPUs (AMD EPYC).", "RPBE single point of a molecule in VASP, after a rough start in RPBE (2 atoms): 48 s on 8 vCPUs (AMD EPYC).", "HSE06-D3(BJ) single point of a molecule in VASP, after a rough start in RPBE (2 atoms): 30 s on 8 vCPUs (AMD EPYC).", "r²SCAN+rVV10 force constants by finite differences in VASP, 4 runs (50 to 52 atoms): 765 to 4,120 s each on 32 vCPUs (AMD EPYC, Intel Xeon).", "r²SCAN+rVV10 force constants by finite differences in VASP (2 atoms): 323 s on 8 vCPUs (AMD EPYC)."]}